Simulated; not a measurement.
{"material": "amorphous Zr₅₇Ti₂₂Bi₂₁ oxide", "family": "optical oxide films and glasses", "design": {"base": "Zr", "second": "Bi", "second_percent": 21, "third": "Ti", "third_percent": 22, "fourth": null, "fourth_percent": 0}, "nominal_atomic_percent": {"Bi": 7.25, "O": 65.46, "Ti": 7.6, "Zr": 19.69}, "method": "One cell of this glass, which learned potentials quenched from the melt and DFT then relaxed. One cell's values scatter about the glass's. Springs kept the hot anions from pairing. So fast a quench leaves more disorder than a real glass has, and the composition may really crystallise or unmix. VASP then calculated the cells in r²SCAN+rVV10 at one k-point, without spin. A cell counts as relaxed if no force is over 0.15 eV/Å. A learned potential proposes how the ions follow a strain or a field, and directions in which it slides are pinned. That can leave one cell's modulus a fifth too high. The moduli are Voigt's averages, an upper bound. Neighbours are counted within 1.32 times the cation's usual distance to its three nearest anions, and their means are over the cations. The mean bond length averages each kind of bond's median. The formation energy is from the elements' crystals and molecules, whose runs had their own cutoff and k-meshes, with no correction. The electrons' responses are plain r²SCAN's. ε∞ and the Born charges are from our DFT code, by perturbation theory on a 3×3×3 mesh, and the ions' part of κ from its r²SCAN+rVV10 forces at one k-point. For the charges and the ions' part, our DFT code first relaxed each cell's atoms and volume again, in r²SCAN+rVV10. ε∞, the other values and any relaxed structure shown are of the cells as VASP had relaxed them. The spectrum is VASP's, of independent electrons on a 2×2×2 mesh, with the empty bands raised by HSE06's shift. Tauc's line is fitted where α is 30,000 to 200,000 per cm, and no gap is given where it ends well below the cells' lowest transitions. The index is at 633 nm, from our DFT code's ε∞, with that spectrum's dispersion.", "check_against_measurements": {"summary": "Against measurements on dense films and bulk glasses of oxides and oxynitrides, this method's mean error, and its root-mean-square error in a change, were: density 1% low and 5% (45 cases); Young's modulus 18% low and 21% (29 cases); index 1% high and 3% (34 cases); dielectric constant κ 3% low and 37% (76 cases); Tauc gap 13% low and 23% (31 cases, and 1 with no value). Over amorphous materials of all sorts, they were 1% high and 2% for 50 bond lengths, and 1% high and 13% for 53 coordination numbers. No formation energy or thermal conductivity was compared. Those cases had ε∞, the Born charges and the forces from VASP, so the index and κ with our DFT code's haven't been compared with measurements.", "properties": {"density": {"bar": "met", "least_change_taken_as_resolved": "12%"}, "Young's modulus": {"bar": "missed, with an error in a change of 21% (23% among films), against a bar of 11% and 64% for predicting no change", "least_change_taken_as_resolved": "26%"}, "refractive index": {"bar": "missed, with an error in a change of 4.1% among films, against a bar of 3.5% and 19% for predicting no change", "least_change_taken_as_resolved": "7%"}, "dielectric constant κ": {"bar": "missed, with an error in a change of 37% (45% among films), against a bar of 15% and 90% for predicting no change", "least_change_taken_as_resolved": "57%"}, "Tauc gap": {"bar": "missed, with an error in a change of 23%, against a bar of 9% and 39% for predicting no change", "least_change_taken_as_resolved": "26%"}, "mean bond length": {"bar": "missed, with an error in a change of 2.7% among films, against a bar of 2% and 22% for predicting no change", "least_change_taken_as_resolved": "4%"}, "mean coordination number": {"bar": "missed, with an error in a change of 13% (15% among films), against a bar of 10% and 69% for predicting no change", "least_change_taken_as_resolved": "17%"}}}, "known_limit": "In the comparison with measurements, five of nine films with much La or Zr had a calculated κ of 1.6 to 1.8 times the measured one, though two of LaLuO₃ had a third too little. So a rise in κ that comes from adding either may not be real.", "atoms_in_the_cell": {"Bi": 8, "O": 68, "Ti": 8, "Zr": 20}, "density_g_per_cm3": 5.981, "youngs_modulus_gpa": 116.428, "mean_coordination": 6.083, "mean_bond_length_angstrom": 2.132, "formation_energy_ev_per_atom": -3.121, "static_dielectric_constant": 26.753, "refractive_index": 2.307, "tauc_gap_ev": 3.723, "bulk_modulus_gpa": 96.677, "shear_modulus_gpa": 44.805, "electronic_dielectric_constant": 5.061, "hse06_gap_between_levels_at_gamma_ev": 3.889, "failures": [], "structure_from_the_learned_potential": {"cubic_cell_side_angstrom": 11.136, "positions_angstrom": {"Bi": [[7.143, 0.71, 7.382], [1.843, 0.721, 10.178], [4.87, 3.16, 1.585], [10.777, 9.412, 8.074], [3.369, 6.988, 3.623], [6.437, 8.851, 5.538], [10.832, 4.813, 10.199], [10.045, 9.662, 3.486]], "O": [[0.464, 7.486, 7.574], [0.08, 9.174, 5.657], [2.599, 1.791, 0.9], [1.971, 2.775, 3.213], [5.163, 8.213, 10.332], [4.259, 10.236, 5.507], [8.103, 4.662, 7.797], [5.689, 9.275, 7.716], [8.859, 3.518, 10.461], [0.395, 2.492, 6.042], [1.534, 4.66, 1.191], [7.689, 7.995, 0.689], [4.978, 2.015, 3.493], [1.206, 9.871, 3.419], [1.441, 5.806, 3.939], [5.421, 3.72, 6.263], [10.361, 7.107, 3.825], [6.528, 3.899, 2.701], [6.406, 1.163, 5.403], [10.863, 4.051, 4.332], [1.269, 7.087, 1.654], [2.678, 1.849, 8.533], [2.059, 5.786, 9.825], [2.09, 10.308, 0.987], [4.141, 5.888, 7.431], [0.351, 2.407, 10.7], [2.911, 2.788, 6.31], [1.996, 10.548, 7.102], [8.466, 1.983, 2.166], [6.485, 6.859, 6.918], [8.527, 2.974, 4.893], [8.755, 0.599, 10.159], [4.898, 0.831, 7.594], [5.063, 7.345, 4.927], [7.596, 8.043, 3.477], [0.237, 1.248, 2.14], [1.433, 5.388, 6.475], [4.222, 5.787, 0.977], [9.958, 0.461, 4.366], [8.4, 10.377, 1.92], [8.974, 1.964, 7.395], [8.886, 8.588, 8.852], [6.876, 5.238, 4.92], [6.742, 6.378, 9.411], [2.844, 8.04, 0.163], [3.933, 10.831, 2.664], [5.284, 8.257, 1.786], [3.783, 10.595, 9.893], [6.502, 2.368, 0.429], [6.565, 2.416, 8.448], [8.583, 7.957, 6.003], [4.942, 4.063, 9.379], [3.835, 5.114, 4.632], [10.478, 8.934, 1.3], [8.829, 5.289, 2.811], [10.667, 3.721, 8.298], [0.298, 8.724, 10.151], [3.276, 8.224, 8.214], [0.267, 0.878, 8.299], [6.097, 10.536, 0.761], [2.293, 7.966, 5.272], [9.709, 5.774, 6.125], [9.641, 6.347, 9.377], [2.042, 0.588, 4.927], [10.416, 3.647, 1.771], [6.905, 5.012, 0.338], [10.06, 6.236, 0.729], [6.317, 10.273, 3.615]], "Ti": [[1.654, 1.436, 6.851], [6.958, 9.233, 2.13], [1.764, 9.816, 5.263], [2.541, 6.186, 0.457], [1.029, 2.818, 1.283], [1.085, 8.781, 0.736], [5.241, 5.603, 5.845], [4.989, 0.19, 4.184]], "Zr": [[9.769, 3.694, 6.476], [8.222, 3.913, 1.425], [8.426, 6.464, 4.403], [6.521, 3.087, 4.616], [1.813, 3.895, 4.911], [10.019, 2.19, 3.534], [4.185, 9.65, 0.552], [5.233, 7.446, 8.438], [11.006, 5.574, 2.491], [2.236, 6.516, 7.985], [6.983, 4.185, 9.469], [8.453, 6.714, 7.709], [0.38, 6.95, 5.508], [6.013, 6.842, 0.371], [7.669, 0.703, 0.674], [4.483, 2.815, 7.894], [3.912, 10.271, 7.84], [9.476, 7.892, 10.825], [2.08, 0.579, 2.827], [9.934, 1.937, 9.175]]}}, "structure_relaxed_by_dft": {"cubic_cell_side_angstrom": 11.131, "positions_angstrom": {"Bi": [[7.128, 0.698, 7.425], [1.839, 0.701, 10.157], [4.864, 3.178, 1.566], [10.76, 9.431, 8.038], [3.381, 7.016, 3.609], [6.525, 8.845, 5.527], [10.841, 4.802, 10.192], [10.069, 9.659, 3.5]], "O": [[0.457, 7.485, 7.577], [0.114, 9.169, 5.652], [2.6, 1.774, 0.869], [1.931, 2.766, 3.19], [5.158, 8.207, 10.319], [4.142, 10.219, 5.495], [8.103, 4.655, 7.799], [5.689, 9.266, 7.723], [8.856, 3.515, 10.459], [0.39, 2.521, 6.01], [1.56, 4.645, 1.186], [7.687, 7.976, 0.718], [4.976, 2.004, 3.505], [1.229, 9.866, 3.439], [1.46, 5.831, 3.924], [5.426, 3.717, 6.264], [10.358, 7.107, 3.826], [6.537, 3.873, 2.7], [6.404, 1.121, 5.416], [10.864, 4.1, 4.321], [1.252, 7.067, 1.628], [2.646, 1.915, 8.556], [2.043, 5.8, 9.824], [2.1, 10.285, 0.992], [4.131, 5.897, 7.41], [0.348, 2.377, 10.684], [2.902, 2.801, 6.304], [1.97, 10.545, 7.123], [8.48, 1.98, 2.162], [6.491, 6.843, 6.904], [8.537, 2.975, 4.888], [8.752, 0.575, 10.148], [4.872, 0.834, 7.592], [5.09, 7.333, 4.916], [7.58, 8.029, 3.517], [0.232, 1.227, 2.113], [1.421, 5.38, 6.465], [4.224, 5.772, 1.0], [9.984, 0.479, 4.378], [8.393, 10.368, 1.938], [8.957, 1.97, 7.4], [8.866, 8.58, 8.864], [6.865, 5.213, 4.901], [6.765, 6.39, 9.416], [2.855, 8.027, 0.176], [3.928, 10.838, 2.656], [5.277, 8.245, 1.787], [3.787, 10.599, 9.884], [6.508, 2.363, 0.409], [6.53, 2.415, 8.489], [8.596, 7.978, 6.022], [4.927, 4.108, 9.373], [3.831, 5.111, 4.61], [10.49, 8.917, 1.304], [8.826, 5.283, 2.814], [10.678, 3.718, 8.295], [0.297, 8.726, 10.123], [3.277, 8.219, 8.227], [0.254, 0.911, 8.251], [6.103, 10.517, 0.774], [2.316, 7.955, 5.3], [9.693, 5.795, 6.128], [9.66, 6.348, 9.371], [2.025, 0.613, 4.93], [10.43, 3.639, 1.762], [6.884, 4.996, 0.343], [10.03, 6.215, 0.731], [6.264, 10.243, 3.599]], "Ti": [[1.635, 1.465, 6.836], [6.949, 9.215, 2.134], [1.826, 9.829, 5.273], [2.538, 6.173, 0.46], [1.029, 2.814, 1.273], [1.094, 8.769, 0.698], [5.242, 5.606, 5.825], [4.95, 0.179, 4.193]], "Zr": [[9.754, 3.714, 6.489], [8.231, 3.917, 1.417], [8.429, 6.425, 4.409], [6.519, 3.055, 4.619], [1.825, 3.924, 4.899], [10.028, 2.21, 3.542], [4.181, 9.653, 0.55], [5.239, 7.433, 8.427], [11.005, 5.578, 2.491], [2.23, 6.513, 7.977], [6.975, 4.178, 9.474], [8.455, 6.715, 7.735], [0.397, 6.965, 5.501], [6.008, 6.836, 0.37], [7.671, 0.696, 0.68], [4.46, 2.829, 7.902], [3.905, 10.245, 7.818], [9.476, 7.889, 10.828], [2.068, 0.585, 2.814], [9.926, 1.936, 9.184]]}}, "run_times": ["r²SCAN response to a field in our DFT code, 8 runs (99 to 104 atoms): 29 to 42 s each on one H100.", "r²SCAN+rVV10 relaxation in our DFT code, 4 runs (99 to 104 atoms): 55 to 213 s each on 8 vCPUs (AMD EPYC, Intel Xeon).", "r²SCAN+rVV10 force constants in our DFT code, along moves proposed by the learned potential PET-MAD-S 1.6, 4 runs (99 to 104 atoms): 241 to 423 s each on 8 vCPUs (AMD EPYC, Intel Xeon)."]}